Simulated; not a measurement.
{"formula": "AgRuF7", "space_group": "P2_1/c", "property": "band gap", "method": {"name": "HSE06, without phonons or spin–orbit coupling", "program": "dft", "known_error": "In our one test on a magnet of a 4d or 5d metal HSE06's gap was about 2 eV wider than the measured one, and in 44 magnetic insulators of 3d metals it missed by 0.7 eV on average."}, "notes": ["Excitations within a partly filled d shell can absorb light far below this gap.", "Coordinates of k are in the reciprocal axes of the conventional cell.", "The remaining notes are on the crystal's structure and ground state.", "r²SCAN can choose the wrong magnetic order, or give one to a crystal that really has none."], "caution": "The crystal's structure or ground state is in some doubt; see the notes after the results.", "structure": {"cell": {"a": 8.479, "b": 5.48, "c": 12.027, "beta": 112.41}, "sites": [["Ag", "4e", 0.1489, 0.1934, 0.2188], ["Ru", "4e", 0.2839, 0.6981, 0.0587], ["F", "4e", 0.023, 0.6088, 0.7369], ["F", "4e", 0.0485, 0.7491, 0.4988], ["F", "4e", 0.2518, 0.0882, 0.4734], ["F", "4e", 0.2684, 0.5238, 0.193], ["F", "4e", 0.3018, 0.6238, 0.4353], ["F", "4e", 0.313, -0.0092, 0.1519], ["F", "4e", 0.4823, 0.1527, 0.3749]], "relaxed_in": "r²SCAN", "starting_structure": "a calculated one from the Open Quantum Materials Database"}, "values": {"band_gap_eV": 2.68, "gap_type": "direct", "valence_top_at": "zone-boundary point k = (0, 0.5, 0)", "conduction_bottom_at": "zone-boundary point k = (0, 0.5, 0)", "least_direct_gap_eV": 2.68}, "ground_state": {"method": "r²SCAN", "program": "dft", "energy_above_hull_meV_per_atom": 0, "band_gap_eV": 0.85, "magnetic_order": "antiferromagnetic"}, "notes_on_the_results": {"notes": ["The remaining notes are on the crystal's structure and ground state.", "The ground state leaves out spin–orbit coupling, which is strong on Ru, and can change or remove the moments, and with them the order and any gap."]}, "run_times": {"this_property": ["HSE06 single point with band energies (36 atoms, 18 k-points, bands at 9 k-points, spin-polarised): 60 s on 32 vCPUs (AMD EPYC)."]}}